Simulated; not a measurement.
{"formula": "RhAs2", "space_group": "P2_1/c", "property": "point defect", "of": {"defect": "interstitial H"}, "method": {"name": "r²SCAN supercell at one k-point, searched from several starting structures in PBEsol, corrected for its size, and set against HSE06's band edges", "program": "VASP 6.6.1, with our DFT code for the band edges and the permittivity, and pydefect 0.10.1 for the correction", "known_error": "Hydrogen's levels were 0.07 eV from measured ones on average in eight semiconductors; formation energies were 0.5 eV off for Schottky and Frenkel pairs, nearly all in halides, and a like calculation of neutral oxygen vacancies was 0.8 eV off."}, "notes": ["Charges from +1 to −1 were calculated, in a supercell of 72 atoms whose images lie 11.3 Å apart. There, at one mean-value k-point, away from Γ, VASP relaxed 14 defect structures with PBEsol, and then, with r²SCAN, the best at each charge that the defect held. A relaxation stops, often at its first step in the second functional, once it is predicted to gain under 4 meV more in the first or 8 meV in the second, and that gain is counted. One that runs out of steps may have up to 50 meV left. The size correction (after Kumagai and Oba) uses a static permittivity of 28 to 30 by axis, from our DFT code's perturbation theory with r²SCAN. That functional gives this crystal a direct gap of only 0.54 eV, so the permittivity is a rough one, from a coarse k-mesh that avoids the points of high symmetry.", "H₂ is taken as no richer than at 1000 K and 1 bar, and all else is at 0 K."], "caution": "Some of these results are doubtful; see the notes after them.", "values": {"host_band_gap_eV": 0.72, "stable_charges": [1, -1], "further_charges_may_be_stable": true, "transition_levels": [{"charges": "+1/-1", "above_valence_band_eV": 0.69, "below_conduction_band_eV": 0.04}], "formation_energy_with_fermi_level_at_valence_band_top_eV": {"+1": 1.3, "-1": 2.68}, "formation_energy_with_fermi_level_in_mid_gap_eV": 1.67, "growth_for_these_energies": {"favours_the_defect": "most", "chemical_potentials_from_elements_at_0_K_eV": {"H": -0.71}, "in_equilibrium_with": ["H₂ gas at 1000 K and 1 bar"]}}, "structure": {"cell": {"a": 6.092, "b": 6.106, "c": 6.178, "beta": 114.17}, "sites": [["Rh", "4e", 0.2278, 0.0009, 0.2114], ["As", "4e", 0.1614, 0.1291, 0.8182], ["As", "4e", 0.3434, 0.6274, 0.1311]], "relaxed_in": "r²SCAN", "starting_structure": "a calculated one from the Materials Project"}, "ground_state": {"method": "r²SCAN", "program": "our DFT code", "energy_above_hull_meV_per_atom": 0, "magnetic_order": "none"}, "notes_on_the_results": {"notes": ["Aligned by the mean electrostatic potential, HSE06's valence-band top lies 0.19 eV below r²SCAN's, and its conduction-band bottom 0.11 eV above r²SCAN's, whose gap is 0.43 eV with the supercell's settings. Unless it is said below, a deep level stays put while those edges move, so its depth changes by that edge's shift.", "The level (+1/−1) takes more than one electron at once, but there the charge 0 lies 0.02 eV higher by a hydrogen-like estimate, so near that a negative U isn't shown.", "At a charge of +1, it has 1 Rh at 1.60 Å and 1 As at 1.90 Å. At a charge of −1, it has 1 As at 1.62 Å and 1 Rh at 1.68 Å.", "The level (+1/−1) lies so near the conduction-band bottom that the charge −1 may not be stable. Only its likeliest places were calculated, so a lower one may have been missed. Only the nearest neighbours are listed, so longer bonds may be left out.", "The remaining notes are on the crystal's structure and ground state.", "An estimate puts this formula's other structure higher. It rests on a stored DFT result in ABINIT's r²SCAN, shifted by a fit to the scale of our DFT code's r²SCAN. Only the shift depends on a structure that a learned potential relaxed.", "In r²SCAN, a gap as narrow as this crystal's is often half the real one, or less."]}, "run_times": {"this_property": ["Our DFT code, r²SCAN single point (12 atoms, 48 k-points): 6 s on 4 vCPUs (AMD EPYC).", "Our DFT code, HSE06 single point with band energies (12 atoms, 72 k-points, bands at 7 k-points): 2.9 min on 16 vCPUs (AMD EPYC).", "Our DFT code, r²SCAN single point with band energies (12 atoms, 96 k-points, bands at 4 k-points): 9 s on 4 vCPUs (AMD EPYC).", "Our DFT code, r²SCAN DFPT permittivity and Born charges with their ground state (12 atoms, 40 k-points): 3.3 min on 16 vCPUs (AMD EPYC).", "Our DFT code, r²SCAN DFPT Γ-point phonons with their ground state (12 atoms, 40 k-points): 11 min on 16 vCPUs (AMD EPYC).", "pydefect, finite-size charge corrections, 15 runs: 2 to 3 s each on 4 vCPUs (AMD EPYC), summing to 44 s.", "Its runs, timed or not, include those on the perfect crystal, and any on an element, but not those behind its hull of competing phases."]}}